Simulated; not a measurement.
{"formula": "Li4GeS4", "space_group": "Pnma", "property": "large polarons", "method": {"name": "r²SCAN, by Fröhlich's model and Feynman's solution of it, from the band masses, the Born charges and the vibrations at Γ", "program": "dft", "known_error": "In our tests on six simple semiconductors and halides, the electrons' coupling lay within 20% of the value that follows from measurements in five (listed by Devreese, arXiv:cond-mat/0004497) and was half of it in CuCl (whose measured phonon we took from memory), and holes, edges of d or f bands and compounds of Pb, Bi or Po weren't tested."}, "notes": ["Masses are in electron masses, at the polar phonons' energy from each band edge, and α is the Fröhlich coupling. The model leaves out short-range forces, which can trap a carrier whatever its α.", "Here k is in the reciprocal vectors of the cell that is given.", "The remaining notes are on the crystal's structure and ground state.", "The gap in r²SCAN is typically 20 to 30% too narrow, by our tests."], "values": {"electron_frohlich_coupling": 2.87, "electron_polaron_binding_meV": 101, "electron_polaron_mass_m_e": 1.4, "hole_frohlich_coupling": 3.44, "hole_polaron_binding_meV": 121, "hole_polaron_mass_m_e": 2.5, "mean_longitudinal_polar_phonon_meV": 33}, "structure": {"cell": {"a": 14.056, "b": 7.744, "c": 6.172}, "sites": [["Li", "4a", 0, 0, 0], ["Li", "4c", 0.0874, 0.25, 0.3724], ["Li", "8d", 0.1778, 0.5012, 0.8135], ["Ge", "4c", 0.4112, 0.25, 0.851], ["S", "4c", 0.0621, 0.25, 0.7684], ["S", "4c", 0.414, 0.25, 0.2091], ["S", "8d", 0.1563, 0.5141, 0.2186]], "relaxed_in": "r²SCAN", "starting_structure": "a measured one from the Crystallography Open Database"}, "ground_state": {"method": "r²SCAN", "program": "dft", "energy_above_hull_meV_per_atom": 0, "magnetic_order": "none"}, "notes_on_the_results": {"notes": ["ε∞ is 4.05 and ε₀ is 11.5, and 1/ε∞ − 1/ε₀, as a mean over directions, is 0.157. The longitudinal polar modes that screen most lie between 9 and 59 meV. One mean stands for them only roughly.", "Electrons, at a point near k = (0, 0, 0.33): the conductivity mass is 0.74, and α uses ⟨√m⟩² = 0.74. Summed over the polar modes, α is 2.87, and with a mean phonon of 34 meV the length √(ħ/2mω) is 12.3 Å. The polaron is bound by 101 meV, and its mass is 1.4.", "Holes, at Γ: the conductivity mass is 0.94, and α uses ⟨√m⟩² = 1.1, over 2 bands. Summed over the polar modes, α is 3.44, and with a mean phonon of 33 meV the length √(ħ/2mω) is 10.4 Å. The polaron is bound by 121 meV, and its mass is 2.5. With the band's anisotropy, the coupling adds to the polaron's mass, to first order, as α = 4.52 would in a round band. The bands' mixing, which is left out, would make the polaron heavier. By direction and band, the masses run from about 0.35 to 3.3 or more, so one mass stands for them only roughly. Another valley at a point near k = (0, 0, 0.42), 0.09 eV further from the gap, is left out.", "Each band within 0.12 eV of an edge is calculated out to 0.4 Å⁻¹ from it, and interpolated smoothly between the calculated directions. The conductivity mass is from the carriers' mean squared speed in those bands, by Boltzmann's weights. Their kT is set to two fifths of the phonons' energy, so that a parabolic band's current would be carried at that energy.", "For the coupling and the range of masses, a band is taken as a parabola in each direction, which understates α and the polaron's mass where it flattens further out. Where it doesn't reach the phonons' energy, the parabola is fitted where it comes nearest to that, and is rough. In the coupling, a split-off band counts by its Boltzmann factor at 300 K, or is left out if it's over 0.04 eV away and flat in some direction. A polaron's mass is the conductivity mass times the factor that Feynman's whole solution gives for the ellipsoid that best fits its band."]}, "run_times": {"this_property": ["r²SCAN DFPT Γ-point phonons, permittivity and Born charges with their ground state (36 atoms, 18 k-points, further k-points of its own for the field's response): 3.5 min on 16 vCPUs (Intel Xeon).", "r²SCAN DFPT Γ-point phonons with their ground state (36 atoms, 60 k-points): 5.3 min on 16 vCPUs (Intel Xeon).", "r²SCAN single point with band energies, 5 runs (36 atoms, 18 k-points): from 7 s (bands at 14 k-points) to 52 s (bands at 105 k-points) on 16 vCPUs (Intel Xeon), summing to 1.7 min.", "Together these used 2.8 vCPU-hours."]}}